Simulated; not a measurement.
{"series": "GaN with n Mg on cation sites and n Zr on cation sites, in a cell of 48 formula units, as a film at 0% strain", "what_changes": "the number n", "about": "These values are gathered from the members' own records, and the series may have further members that aren't given here. A pair of members is compared in the methods that have both. The methods disagree on it if two put it in opposite orders, each by more than any stated margin, and it's otherwise too close to tell if one is within that margin. Signs are counted likewise. A percentage is null where the mean size is within the margin. Agreement between methods doesn't show that they're right.", "quantities": [{"quantity": "the wurtzite phase's gap, in eV", "methods_and_checks": ["DFT, from structures that the learned potential PET-MAD proposed. Each semilocal functional has its own relaxations, and any other method is a single point on those of r²SCAN+rVV10. A film is a bulk cell, strained from its own composition's stress-free wurtzite phase. The gap counts a defect's level. The nearest checks against measurements follow. The HSE06 gap, against AlScN, AlBN, AlYN and ZnMgO films: 12% off on 13 values (mark 10%); the changes are 39% off; 7 of 8 go the right way. This missed our marks."], "members": [{"member": "n = 0 (Ga48N48)", "r²SCAN+rVV10": 2.37, "r²SCAN": 2.36, "PBEsol": 1.89, "LDA": 2.13, "HSE06": 3.26, "G₀W₀@r²SCAN": 3.6}, {"member": "n = 4 (Ga40Mg4Zr4N48)", "r²SCAN+rVV10": 2.29, "r²SCAN": 2.29, "PBEsol": 1.82, "LDA": 2.02, "HSE06": 3.13}, {"member": "n = 8 (Ga32Mg8Zr8N48)", "r²SCAN+rVV10": 2.15, "r²SCAN": 2.15, "PBEsol": 1.69, "LDA": 1.84, "HSE06": 2.94}], "agreement": {"margin": 0.03, "all methods": {"on_each_member's_sign": {"agree": 3, "disagree": 0}, "on_each_pair's_order": {"agree": 3, "disagree": 0}}, "r²SCAN against r²SCAN+rVV10": {"on_each_member's_sign": {"agree": 3, "disagree": 0}, "on_each_pair's_order": {"agree": 3, "disagree": 0}, "mean_difference": -0.00333, "mean_absolute_difference_as_percent_of_the_mean_size": 0.1, "mean_absolute_difference_in_changes_between_members_as_percent_of_their_mean_size": 4.5}, "PBEsol against r²SCAN+rVV10": {"on_each_member's_sign": {"agree": 3, "disagree": 0}, "on_each_pair's_order": {"agree": 3, "disagree": 0}, "mean_difference": -0.47, "mean_absolute_difference_as_percent_of_the_mean_size": 20.7, "mean_absolute_difference_in_changes_between_members_as_percent_of_their_mean_size": 9.1}, "LDA against r²SCAN+rVV10": {"on_each_member's_sign": {"agree": 3, "disagree": 0}, "on_each_pair's_order": {"agree": 3, "disagree": 0}, "mean_difference": -0.273, "mean_absolute_difference_as_percent_of_the_mean_size": 12.0, "mean_absolute_difference_in_changes_between_members_as_percent_of_their_mean_size": 31.8}, "HSE06 against r²SCAN+rVV10": {"on_each_member's_sign": {"agree": 3, "disagree": 0}, "on_each_pair's_order": {"agree": 3, "disagree": 0}, "mean_difference": 0.84, "mean_absolute_difference_as_percent_of_the_mean_size": 37.0, "mean_absolute_difference_in_changes_between_members_as_percent_of_their_mean_size": 45.5}}}, {"quantity": "the barrier to uniform reversal by the layered hexagonal structure, in meV per formula unit", "methods_and_checks": ["DFT, from structures that the learned potential PET-MAD proposed. Each semilocal functional has its own relaxations, and any other method is a single point on those of r²SCAN+rVV10. A film is a bulk cell, strained from its own composition's stress-free wurtzite phase. A barrier is its top over the starting state, so it leaves out the larger climb from any lower structure on the way. Barriers have no measured values. The nearest checks against measurements follow, for r²SCAN+rVV10. The steepest slope of a uniform reversal's energy against its polarisation, in stress-free cells, against alloy films' coercive fields: 4.0 times as large on 9 values (mark 50%). This missed our marks. In clamped AlScN it's 6 times. Films switch by nuclei and moving walls. That slope's relative changes, against those of coercive fields: the changes are 39% off; 12 of 14 go the right way. This met our marks."], "members": [{"member": "n = 0 (Ga48N48)", "r²SCAN+rVV10": 586.3, "r²SCAN": 577.3, "PBEsol": 559.0, "LDA": 587.4, "HSE06": 584.1, "RPA@r²SCAN": 597.7}, {"member": "n = 4 (Ga40Mg4Zr4N48)", "r²SCAN+rVV10": 434.2, "r²SCAN": 430.6, "PBEsol": 412.2, "LDA": 431.5, "HSE06": 435.3}, {"member": "n = 8 (Ga32Mg8Zr8N48)", "r²SCAN+rVV10": 334.1, "r²SCAN": 335.6, "PBEsol": 314.3, "LDA": 326.1, "HSE06": 337.0}], "agreement": {"margin": 2.0, "all methods": {"on_each_member's_sign": {"agree": 3, "disagree": 0}, "on_each_pair's_order": {"agree": 3, "disagree": 0}}, "r²SCAN against r²SCAN+rVV10": {"on_each_member's_sign": {"agree": 3, "disagree": 0}, "on_each_pair's_order": {"agree": 3, "disagree": 0}, "mean_difference": -3.7, "mean_absolute_difference_as_percent_of_the_mean_size": 1.0, "mean_absolute_difference_in_changes_between_members_as_percent_of_their_mean_size": 4.2}, "PBEsol against r²SCAN+rVV10": {"on_each_member's_sign": {"agree": 3, "disagree": 0}, "on_each_pair's_order": {"agree": 3, "disagree": 0}, "mean_difference": -23.0, "mean_absolute_difference_as_percent_of_the_mean_size": 5.1, "mean_absolute_difference_in_changes_between_members_as_percent_of_their_mean_size": 3.0}, "LDA against r²SCAN+rVV10": {"on_each_member's_sign": {"agree": 3, "disagree": 0}, "on_each_pair's_order": {"agree": 3, "disagree": 0}, "mean_difference": -3.2, "mean_absolute_difference_as_percent_of_the_mean_size": 0.9, "mean_absolute_difference_in_changes_between_members_as_percent_of_their_mean_size": 3.6}, "HSE06 against r²SCAN+rVV10": {"on_each_member's_sign": {"agree": 3, "disagree": 0}, "on_each_pair's_order": {"agree": 3, "disagree": 0}, "mean_difference": 0.6, "mean_absolute_difference_as_percent_of_the_mean_size": 0.5, "mean_absolute_difference_in_changes_between_members_as_percent_of_their_mean_size": 2.0}}}, {"quantity": "the barrier on the lowest free path found, in meV per formula unit", "methods_and_checks": ["DFT, from structures that the learned potential PET-MAD proposed. Each semilocal functional has its own relaxations, and any other method is a single point on those of r²SCAN+rVV10. A film is a bulk cell, strained from its own composition's stress-free wurtzite phase. A barrier is its top over the starting state, so it leaves out the larger climb from any lower structure on the way. On a free path the rows of atoms needn't reverse in step, so its barrier depends on the cell's size. The main method is r²SCAN+rVV10. The other methods have only the saddle that is highest in the main one. Barriers have no measured values. The nearest checks against measurements follow, for r²SCAN+rVV10. The steepest slope of a uniform reversal's energy against its polarisation, in stress-free cells, against alloy films' coercive fields: 4.0 times as large on 9 values (mark 50%). This missed our marks. In clamped AlScN it's 6 times. Films switch by nuclei and moving walls. That slope's relative changes, against those of coercive fields: the changes are 39% off; 12 of 14 go the right way. This met our marks."], "members": [{"member": "n = 0 (Ga48N48)", "r²SCAN+rVV10": 128.0, "r²SCAN": 121.4, "PBEsol": 120.1, "LDA": 128.4, "HSE06": 119.5}, {"member": "n = 4 (Ga40Mg4Zr4N48)", "r²SCAN+rVV10": 103.7, "r²SCAN": 97.8, "PBEsol": 97.0, "LDA": 103.7, "HSE06": 95.1}, {"member": "n = 8 (Ga32Mg8Zr8N48)", "r²SCAN+rVV10": 90.4, "r²SCAN": 86.0, "PBEsol": 85.3, "LDA": 90.5, "HSE06": 83.8}], "agreement": {"margin": 2.0, "all methods": {"on_each_member's_sign": {"agree": 3, "disagree": 0}, "on_each_pair's_order": {"agree": 3, "disagree": 0}}, "r²SCAN against r²SCAN+rVV10": {"on_each_member's_sign": {"agree": 3, "disagree": 0}, "on_each_pair's_order": {"agree": 3, "disagree": 0}, "mean_difference": -5.63, "mean_absolute_difference_as_percent_of_the_mean_size": 5.2, "mean_absolute_difference_in_changes_between_members_as_percent_of_their_mean_size": 5.9}, "PBEsol against r²SCAN+rVV10": {"on_each_member's_sign": {"agree": 3, "disagree": 0}, "on_each_pair's_order": {"agree": 3, "disagree": 0}, "mean_difference": -6.57, "mean_absolute_difference_as_percent_of_the_mean_size": 6.1, "mean_absolute_difference_in_changes_between_members_as_percent_of_their_mean_size": 7.4}, "LDA against r²SCAN+rVV10": {"on_each_member's_sign": {"agree": 3, "disagree": 0}, "on_each_pair's_order": {"agree": 3, "disagree": 0}, "mean_difference": 0.167, "mean_absolute_difference_as_percent_of_the_mean_size": 0.2, "mean_absolute_difference_in_changes_between_members_as_percent_of_their_mean_size": 1.1}, "HSE06 against r²SCAN+rVV10": {"on_each_member's_sign": {"agree": 3, "disagree": 0}, "on_each_pair's_order": {"agree": 3, "disagree": 0}, "mean_difference": -7.9, "mean_absolute_difference_as_percent_of_the_mean_size": 7.4, "mean_absolute_difference_in_changes_between_members_as_percent_of_their_mean_size": 5.3}}}, {"quantity": "the polarisation that reverses by the layered hexagonal structure, in μC/cm²", "methods_and_checks": ["DFT, from structures that the learned potential PET-MAD proposed. Each semilocal functional has its own relaxations, and any other method is a single point on those of r²SCAN+rVV10. A film is a bulk cell, strained from its own composition's stress-free wurtzite phase. The nearest checks against measurements follow, for r²SCAN+rVV10. The polarisation, against the remanent one of AlScN, AlBN, AlYN, AlGdN, GaScN and ZnMgO films: 7% off on 15 values (mark 10%); the changes are 37% off; 6 of 6 go the right way. This met our marks."], "members": [{"member": "n = 0 (Ga48N48)", "r²SCAN+rVV10": 134.2, "r²SCAN": 133.6, "PBEsol": 133.6, "LDA": 136.6}, {"member": "n = 4 (Ga40Mg4Zr4N48)", "r²SCAN+rVV10": 126.0, "r²SCAN": 125.5, "PBEsol": 125.7, "LDA": 128.1}, {"member": "n = 8 (Ga32Mg8Zr8N48)", "r²SCAN+rVV10": 118.8, "r²SCAN": 118.7, "PBEsol": 118.8, "LDA": 120.6}], "agreement": {"margin": 0.3, "all methods": {"on_each_member's_sign": {"agree": 3, "disagree": 0}, "on_each_pair's_order": {"agree": 3, "disagree": 0}}, "r²SCAN against r²SCAN+rVV10": {"on_each_member's_sign": {"agree": 3, "disagree": 0}, "on_each_pair's_order": {"agree": 3, "disagree": 0}, "mean_difference": -0.4, "mean_absolute_difference_as_percent_of_the_mean_size": 0.3, "mean_absolute_difference_in_changes_between_members_as_percent_of_their_mean_size": 3.2}, "PBEsol against r²SCAN+rVV10": {"on_each_member's_sign": {"agree": 3, "disagree": 0}, "on_each_pair's_order": {"agree": 3, "disagree": 0}, "mean_difference": -0.3, "mean_absolute_difference_as_percent_of_the_mean_size": 0.2, "mean_absolute_difference_in_changes_between_members_as_percent_of_their_mean_size": 3.9}, "LDA against r²SCAN+rVV10": {"on_each_member's_sign": {"agree": 3, "disagree": 0}, "on_each_pair's_order": {"agree": 3, "disagree": 0}, "mean_difference": 2.1, "mean_absolute_difference_as_percent_of_the_mean_size": 1.7, "mean_absolute_difference_in_changes_between_members_as_percent_of_their_mean_size": 3.9}}}]}